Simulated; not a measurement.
{"formula": "BaFe3Sn6", "space_group": "Cmcm", "property": "magnetic ground state among collinear orders", "method": {"name": "r²SCAN", "program": "dft", "known_error": "On metals of V to Ni other than oxides and halides in our tests, it told rightly whether a magnet has a net moment or is an antiferromagnet in 82 of 96, made strong magnets' net moments 14% too large on average, and gave moments to 13 of 22 that have no magnetic order. Its competing phases and elements may have used any of our builds. Put on one zero, their energies agreed within 0.13 meV per atom in nine of ten, but about one magnetic run in fifty ended in another state."}, "notes": ["The moments are spins alone, and a site's is that within a sphere whose radius is about 0.4 of its atom's shortest bond.", "A label such as Fe1 counts that element's sites, in the structure's order.", "The values with spin–orbit coupling rest on a further run, with no atom moved and the spins started along c. All the others leave it out.", "r²SCAN puts the magnetic metals Cr, Fe and Co too low in energy beside many of their compounds, so one that has been made can seem unstable, most of all where that element is among its competing phases. r²SCAN puts grey tin, the reference for Sn, about 0.1 eV per atom too far below white tin, the metal (against the real difference in Mehl et al., arXiv:2010.07168). So a metal's formation energy can be about 0.1 eV too high for each Sn atom, as our fit to measured intermetallics also finds, with a wide scatter. That changes its energy above the hull only where elemental Sn is a competing phase.", "Plain r²SCAN's moments in the antiferromagnetic metals that we tested were about right where the measured ones are large, but 1 to 2 μB too high where those are about 2 μB or less. Plain r²SCAN also gives moments, small or large, to many metals that have no magnetic order."], "caution": "Some of these results are doubtful; see the notes after them.", "values": {"magnetic_order": "antiferromagnetic", "kind_of_order_is_decided_in_this_method": true, "net_moment_μB_per_formula_unit": 0.0, "site_moments_μB": {"Fe1": [2.34, -2.34], "Fe2": [2.49, -2.49]}, "with_spin_orbit": {"sizes_of_spin_moments_μB": {"Fe": {"from": 2.32, "to": 2.5}}}, "without_it_on_the_same_k_points": {"sizes_of_spin_moments_μB": {"Fe": {"from": 2.32, "to": 2.5}}}, "list_of_orders": [{"order": "the ground state's order (spins opposed in none of the Fe2–Fe2 pairs at 2.57 Å, all at 3.04 Å, all of the Fe1–Fe1 pairs at 3.15 Å and all of the Fe1–Fe2 pairs at 4.99 Å)", "energy_meV_per_magnetic_atom": -76}, {"order": "spins opposed in none of the Fe2–Fe2 pairs at 2.57 Å, all at 3.04 Å, all of the Fe1–Fe1 pairs at 3.15 Å and none of the Fe1–Fe2 pairs at 4.99 Å", "energy_meV_per_magnetic_atom": -61}, {"order": "spins opposed in none of the Fe2–Fe2 pairs at 2.57 Å, none at 3.04 Å, all of the Fe1–Fe1 pairs at 3.15 Å and all of the Fe1–Fe2 pairs at 4.99 Å", "energy_meV_per_magnetic_atom": -40}, {"order": "parallel spins", "energy_meV_per_magnetic_atom": 0}, {"order": "spins opposed in all of the Fe2–Fe2 pairs at 2.57 Å, none at 3.04 Å, all of the Fe1–Fe1 pairs at 3.15 Å and half of the Fe1–Fe2 pairs at 4.99 Å", "energy_meV_per_magnetic_atom": 76}]}, "structure": {"cell": {"a": 7.79, "b": 26.926, "c": 4.476}, "sites": [["Ba", "4c", 0, 0.0921, 0.25], ["Fe", "4c", 0, 0.5392, 0.25], ["Fe", "8g", 0.1652, 0.7199, 0.25], ["Sn", "4c", 0, 0.2434, 0.25], ["Sn", "4c", 0, 0.6341, 0.25], ["Sn", "8g", 0.1974, 0.4561, 0.25], ["Sn", "8g", 0.2094, 0.8241, 0.25]], "relaxed_in": "r²SCAN", "starting_structure": "a guess, made by putting other elements into another crystal's structure, and relaxing or resizing it with learned potentials"}, "ground_state": {"method": "r²SCAN", "program": "dft", "energy_above_hull_meV_per_atom": 145}, "notes_on_the_results": {"notes": ["By their coarse meshes of k-points, the list's energies can be several meV off.", "Spins are parallel out to 2.57 Å, and opposed in all of the Fe2–Fe2 pairs at 3.06 Å and in all of the Fe1–Fe1 pairs at 3.08 Å. The spins form alternating (010) layers, 1.6 to 4.9 Å apart.", "This is the lowest state found from 28 collinear starts. The list's distances and energies, per Fe, are from rougher runs with fewer k-points, on the structure relaxed from parallel spins. With the two compared states relaxed and with the full k-points, this state lies 86 meV per Fe below parallel spins. The list leaves out further states, from −37 up."]}}